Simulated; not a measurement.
{"formula": "Cs2NaLiTe2", "space_group": "P-4m2", "property": "effective masses", "method": {"name": "r²SCAN+rVV10 without spin–orbit coupling or phonons, as the bare bands' conductivity masses, averaged over each edge's carriers at 300 K", "program": "The DFT code and BoltzTraP2 26.3.1", "known_error": "In our tests against HSE06 with spin–orbit coupling, r²SCAN's mean masses were 8% off for the electrons of 12 semiconductors and 13% off for the holes of nine, which were mostly too light."}, "notes": ["A carrier's mass is the harmonic mean over directions.", "The distance to the next band is the least at one k-point, among the states within 0.1 eV of the edge.", "Spin–orbit coupling on its heavy atoms can change the masses markedly.", "Spin–orbit coupling splits a degenerate valence top, and can make the holes' density-of-states mass lighter.", "The remaining notes are on the crystal's structure and ground state.", "The gap in r²SCAN+rVV10 is typically 20 to 30% too narrow, by our tests.", "With spin–orbit coupling a gap in r²SCAN+rVV10 is usually too narrow, so it needn't be nearer the real one than the gap without."], "values": {"electron_mass_mₑ": 0.59, "electron_masses_by_direction_mₑ": {"in the ab plane": 0.43, "along c": 1.9}, "electron_density_of_states_mass_mₑ": 0.69, "effective_density_of_conduction_states_at_300_K_per_cm3": 1.5e+19, "conduction_bottom_at": "Γ", "distance_to_the_next_conduction_band_eV": 0.05, "hole_mass_mₑ": 1.3, "hole_masses_by_direction_mₑ": {"in the ab plane": 0.97, "along c": 3.9}, "hole_density_of_states_mass_mₑ": 2.2, "effective_density_of_valence_states_at_300_K_per_cm3": 8.4e+19, "valence_top_at": "Z", "distance_to_the_next_valence_band_eV": 0.0}, "structure": {"cell": {"a": 5.172, "c": 8.36}, "sites": [["Cs", "2g", 0, 0.5, 0.343], ["Na", "1a", 0, 0, 0], ["Li", "1b", 0.5, 0.5, 0], ["Te", "2g", 0, 0.5, 0.8107]], "relaxed_in": "r²SCAN+rVV10", "starting_structure": "a calculated one from the Open Quantum Materials Database"}, "ground_state": {"method": "r²SCAN+rVV10", "program": "dft", "energy_above_hull_meV_per_atom": 16, "magnetic_order": "none"}, "notes_on_the_results": {"notes": ["Two bands meet at the valence top, to within 5 meV."]}, "run_times": {"this_property": ["r²SCAN+rVV10 single point with band energies, 2 runs (6 atoms, 75 k-points): 14 s (bands at 39 k-points) and 19 s (bands at 67 k-points) on 4 vCPUs (Intel Xeon).", "r²SCAN+rVV10 single point with band energies, 4 runs (6 atoms, 75 k-points): from 7 s (bands at 125 k-points) to 16 s (bands at 320 k-points) on 16 vCPUs (Intel Xeon), summing to 43 s.", "BoltzTraP2, band interpolation and Boltzmann transport (6 atoms, 5 bands, 401 irreducible k-points): 12 s on 4 vCPUs (AMD EPYC).", "Together these used 14 vCPU-minutes."]}}